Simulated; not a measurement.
{"material": "EuSi₂ on O-terminated diamond(001)", "family": "contacts to diamond", "design": {"semiconductor": "diamond", "face": "(001)", "contact": "EuSi2", "termination": "O"}, "method": "Our DFT code. The contact is strained by up to 7% to fit the semiconductor's face, in up to eight orientations. For each, the learned potential PET-MAD searches where the two crystals end and how their outer atoms lie. Cells are ranked by its interface energy plus its energy for straining 1 nm of the contact. The lowest four, of those within 0.4 J/m² of the lowest, are relaxed in r²SCAN with PAW at 480 eV. Each alternates semiconductor and contact, with no vacuum and two interfaces, which are searched separately. Unless the face is polar, its barrier is the mean of the two. The electrostatic potential in the semiconductor's middle places the bulk's HSE06 band edges against r²SCAN's Fermi level, and the result is the mean over the cells. A cell's k-mesh is shifted to leave out the zone's centre and its other high-symmetry points, so that r²SCAN's narrow gap holds the Fermi level back less. VASP supplied the edges' small steps from the k-mesh to the true extrema, and the valence edge's rise by spin–orbit coupling.", "check_against_measurements": {"summary": "This method failed its comparison with measurements on such contacts. Against published hole barriers of 38 contacts on bare or terminated diamond, it was 0.62 eV off (root mean square), and 0.31 eV too high on average. The difference between two contacts or terminations was 0.66 eV off, which ties with the 0.67 eV of predicting none. Compounds and interface energies are unchecked. That comparison came before terminated faces were made to keep their order, and a rerun of most of those cases was no better. The calculated gap is 5.30 eV, against a measured 5.47 (as quoted by Baumann and Nemanich, Journal of Applied Physics 83, 2072, 1998). So these values are this method's, and aren't known to be a real contact's.", "properties": {}}, "no_result": "1 of its 1 cells gave no result, as their electrons didn't reach self-consistency, their distances or energies were impossible, or their runs were lost.", "run_times": ["structure search with the learned potential PET-MAD (135 atoms): 677 s on 16 vCPUs (Intel Xeon).", "r²SCAN relaxation in our DFT code (135 atoms): 273 s on 16 vCPUs (AMD EPYC).", "a step, with no result: 7,264 s on 16 vCPUs (Intel Xeon)."]}